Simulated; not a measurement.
{"material": "amorphous Al₆₀Y₂₆Si₁₄ oxynitride with 32% N", "nominal_atomic_percent": {"Al": 25.49, "N": 18.4, "O": 39.11, "Si": 5.95, "Y": 11.05}, "how_its_cells_were_made": "The learned potential PET-MAD-S 1.6 cooled 6 melts of about 100 atoms (starting temperature 3600 to 4100 K) at 80 to 91 K/ps, with its pressure corrected to DFT's, to 45% of their starting temperature, and then to 300 K in a few ps. VASP, in r²SCAN+rVV10 without spin, then relaxed each glass's atoms and volume at 0 K. Springs kept the hot anions from pairing. So fast a quench leaves more disorder than a real glass has, and the composition may really crystallise or unmix.", "cell": "Number 6 of 6. One cell's values scatter about the glass's.", "atoms_in_the_cell": {"Al": 25, "N": 18, "O": 39, "Si": 6, "Y": 11}, "structure": {"method": "A learned potential's quench, last relaxed in r²SCAN+rVV10 by our DFT code.", "cubic_cell_side_angstrom": 10.663, "positions_angstrom": {"Al": [[8.5, 6.45, 7.64], [7.2, 7.68, 9.89], [9.55, 4.09, 6.12], [0.43, 4.35, 8.42], [7.64, 3.83, 0.76], [1.38, 4.1, 4.13], [0.39, 7.02, 2.61], [1.5, 5.5, 10.61], [8.73, 0.68, 0.62], [8.35, 7.94, 4.4], [1.53, 8.46, 0.56], [9.71, 5.96, 0.07], [6.92, 8.3, 6.75], [1.4, 2.21, 6.42], [10.56, 9.64, 2.91], [3.63, 9.36, 9.95], [0.01, 2.92, 0.54], [5.42, 7.61, 4.15], [5.13, 6.58, 7.44], [9.69, 9.29, 6.44], [9.55, 8.87, 9.65], [7.74, 10.44, 8.52], [7.11, 0.16, 5.24], [9.66, 4.56, 2.95], [7.23, 6.09, 1.95]], "N": [[0.67, 8.64, 5.99], [9.74, 1.72, 10.12], [0.38, 5.55, 3.62], [6.5, 7.31, 0.86], [2.94, 4.78, 0.73], [9.01, 7.09, 9.43], [8.74, 5.23, 1.49], [1.88, 5.66, 8.69], [8.58, 7.77, 6.2], [4.59, 6.02, 3.8], [7.93, 9.74, 10.29], [5.03, 3.45, 4.57], [3.12, 7.64, 10.41], [9.29, 10.66, 2.18], [0.53, 6.86, 0.78], [0.0, 4.45, 10.2], [0.31, 3.08, 5.28], [6.69, 7.24, 8.19]], "O": [[6.77, 10.01, 7.06], [0.83, 10.63, 4.09], [8.68, 4.0, 4.37], [9.56, 3.12, 7.76], [7.32, 1.4, 3.98], [4.54, 5.69, 8.99], [2.36, 3.28, 2.92], [10.1, 3.0, 2.21], [5.52, 1.01, 5.81], [5.18, 9.95, 9.39], [3.51, 7.45, 7.59], [7.48, 1.49, 8.65], [8.91, 10.6, 5.5], [9.68, 8.09, 3.26], [3.1, 9.9, 5.34], [7.99, 4.98, 6.72], [10.42, 5.43, 7.09], [7.23, 6.73, 3.65], [4.07, 1.24, 3.71], [1.12, 0.52, 6.69], [2.54, 4.85, 5.34], [1.52, 2.94, 8.06], [4.77, 8.49, 2.79], [4.24, 2.46, 1.03], [4.82, 5.1, 6.46], [4.29, 1.86, 8.67], [0.37, 9.45, 10.29], [2.69, 10.07, 0.62], [5.44, 0.19, 1.61], [6.28, 4.52, 1.77], [7.84, 3.83, 9.7], [7.41, 2.05, 0.98], [3.21, 2.19, 6.17], [2.66, 10.01, 8.62], [5.57, 7.58, 5.89], [6.96, 9.17, 4.3], [1.37, 8.63, 2.42], [9.37, 9.79, 8.11], [1.68, 2.28, 0.52]], "Si": [[3.2, 6.66, 9.02], [4.41, 1.98, 5.09], [8.68, 2.58, 9.03], [1.5, 10.04, 5.55], [4.11, 4.87, 4.9], [2.82, 3.23, 1.34]], "Y": [[4.38, 6.31, 1.44], [6.85, 9.36, 1.92], [1.3, 0.7, 9.51], [5.78, 2.25, 2.64], [9.53, 1.56, 3.93], [3.62, 3.76, 8.12], [4.28, 10.6, 7.34], [6.8, 4.87, 4.99], [3.38, 10.14, 2.77], [5.55, 1.26, 10.3], [1.49, 6.68, 6.45]]}}, "density": {"method": "The volume that VASP's r²SCAN+rVV10 gave after the learned potential's quench.", "known_error": "It was 4% from the measured density (root mean square) in 45 oxide glasses and dense films.", "g_per_cm3": 3.69}, "thermal_conductivity": {"method": "Calculated by the harmonic theory of Allen and Feldman, in r²SCAN+rVV10 without spin, by our plane-wave PAW DFT code. That relaxed the cell's atoms again at its volume, to 0.003 eV/Å, and found its force constants by perturbation theory, at 500 eV and Γ. They were interpolated to 4×4×4 wavevectors, with the long-ranged forces of the Born charges. A mode's diffusivity sums its couplings to the others by the heat flux, and we gave that sum's delta function a Gaussian's standard deviation of 1.4 meV, which is four spacings of the lower half of the modes. The modes have Bose–Einstein statistics, and the structure is frozen at every temperature. Anharmonicity, the long free paths of sound waves, any electrons' heat and a film's interfaces are left out.", "known_error": "It usually reads low, and it failed its check on films. For about 55 bulk oxide glasses at room temperature, it gave a median 0.8 of the measured value, and 0.65 to 1.1 for eight in ten. About a quarter of those were measured as diffusivities, which we multiplied by our own heat capacities. For 19 oxide and nitride films the median was 0.8 too, but that range was 0.5 to 1.6, and it predicted the changes between one laboratory's films no better than assuming none. In–Zn and In–Ga–Zn oxides read 0.45 to 0.75, and no oxide of Hf or Zr could be checked. Other temperatures are nearly unchecked, and the cold values can be much lower still, as Si₃N₄'s was at 100 K.", "at_300_k_w_per_m_k": 1.01, "along_x_y_and_z_at_300_k_w_per_m_k": [0.919, 1.06, 1.05], "by_temperature_w_per_m_k": {"100 K": 0.44, "150 K": 0.651, "200 K": 0.808, "250 K": 0.923, "300 K": 1.01, "400 K": 1.12, "500 K": 1.18, "600 K": 1.22}}, "dielectric_response": {"method": "Perturbation theory in r²SCAN+rVV10 by our DFT code, on a shifted 2×2×2 mesh, with the ions' part from the harmonic modes at Γ. One soft mode can dominate that part in a cell.", "known_error": "These weren't themselves checked against measurements. In 356 oxide cells both constants were a median 2% above those of a method in VASP, whose static constant erred by about 25% against measured oxides. That one was 1.6 to 1.8 times too high for five of nine films with much La or Zr, and only 0.4 to 0.6 of the four highest measured constants, those of Nb₂O₅, SrTa₂O₆, LaLuO₃ and a bismuth borate.", "electronic_dielectric_constant": 3.55, "static_dielectric_constant": 12.1, "mean_born_charges_e": {"Al": 2.62, "N": -2.38, "O": -2.1, "Si": 3.15, "Y": 3.67}}, "run_times": ["r²SCAN+rVV10 relaxation, perturbation theory with a field and Allen–Feldman sums in our DFT code (99 atoms): 390 s on 16 vCPUs (AMD EPYC)."]}